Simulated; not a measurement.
{"fragment": "Hf(NH2)Cl2", "formula": "HfH2NCl2", "face": "HfN(100)", "about": "Part of a network of reactions for the thermal atomic layer deposition of HfN on itself. The slab was cut from the crystal at rev-vdW-DF2's lattice (a = 4.529 Å), and is 6.9 Å thick, with its lowest 50% of atoms held and Hf and N outermost. In rev-vdW-DF2 it had the lowest surface energy of 6 endings with the film's own formula, of 6 low-index faces that aren't polar, each in its smallest cell. In rev-vdW-DF2's tests of this slab with Cl, CO and an adatom, a finer k-mesh than the energies' moved an energy of adsorption by up to 0.02 eV (1.1%), a wider cell (where the site was the same) by 0.01 eV (0.6%), and more held layers by 0.07 eV (3.0%), where the percentages are of those energies' mean size. Its low work function can bring the program's warning of density in the vacuum, but 7.5 Å more vacuum moved the energies of NH₃, NH₂ and Br by at most 0.001 eV (0.1% of their binding). Vibrations are taken on a rigid slab, so by the reduced mass the stretch of a bond to one of its N, other than H's, can be a quarter or more too low.", "method": "Plane-wave PAW DFT. rev-vdW-DF2 made the structures and vibrations, from starts that learned potentials proposed, and r²SCAN+rVV10, optB88-vdW and RPBE are single points on those structures. optB88-vdW is close kin to rev-vdW-DF2, so their agreement shows little, and RPBE has no dispersion, so it binds large fragments too weakly. A star marks what is adsorbed. Each fragment is alone in its cell on a clean face, where a film that grows is crowded and rough. Energies are electronic, with no zero-point energy unless they say so. The slab is Hf40N40, with its lowest 40 atoms held, in a cell of 1.03 nm² by 25 Å, with a dipole correction. Its k-mesh is 2×2 shifted for structures and 3×3 for energies, which are extrapolated from a Gaussian smearing of 0.2 eV. Each energy had a search for lower electronic states. rev-vdW-DF2's also tested for a magnet, and the other methods have spin only where it found one. Free molecules and solids were relaxed in rev-vdW-DF2 too, in cells and meshes of their own, and each method has one cutoff for them and the slab. Atoms count as bonded within 1.22 times the sum of their covalent radii plus 0.1 Å, and hollows of different stacking aren't told apart. Wavenumbers are with the slab held still, so by the reduced mass the stretch of a bond to one of its atoms is too low, by up to about half where that atom is much the lighter.", "search": "The learned potential PET-MAD relaxed 112 starts, which were made by docking it at random sites. It then tried 64 changes to the lowest. Another learned potential relaxed 144 more starts. DFT relaxed 4 of the proposed structures.", "known_errors": ["Against 9 binding energies of H, O and small molecules on Ru, Rh and Ir, derived from measurements, the mean absolute error was 0.33 eV (29% of the mean size) in rev-vdW-DF2, 0.49 (43%) in r²SCAN+rVV10, 0.33 (29%) in optB88-vdW and 0.29 (25%) in RPBE. In rev-vdW-DF2, all of them were too strong. RPBE's error is mostly that of NH₃ and two alkanes, which it binds too weakly or not at all. In rev-vdW-DF2, 7 differences between them of over 0.2 eV (0.61 on average) were 25% off, and 100% had the right sign. So rev-vdW-DF2 missed our pass mark (0.2 eV and 25%, with differences under 50% off and 85% right in sign). Trends between faces are barely tested. No measured case had a halogen, a precursor or a large ligand, or was on Mo or a compound.", "In all 26 whole reactions that were checked against tabulated enthalpies (of metal halides, carbonyls and RuO₄), all four methods put the way from the gaseous precursor to the film too far uphill, by a mean 1.6 to 1.9 eV a molecule (47% to 57% of the mean size). Their spread doesn't show this error, and how it's shared among the steps is unknown.", "A random 75 early fragments were searched again, about three times as hard and from another seed. In rev-vdW-DF2 that found a state over 0.1 eV lower (3% of a mean formation energy) in 6 of them, by at most 0.8 eV. The larger ones among them had had about 50 to 65 starts on PET-MAD, where later ones have 112."], "formation_energy_eV": {"reaction": "Hf(solid) + 2 HCl(g) + NH3(g) → Hf(NH2)Cl2* + 1.5 H2(g)", "rev-vdW-DF2": -5.83, "r²SCAN+rVV10": -6.51, "optB88-vdW": -6.18, "RPBE": -4.47, "range": "2.04 eV, 35% of their mean size (0.68 eV without RPBE)", "signs": "agree"}, "in_rev-vdW-DF2": {"bonded": "Hf to 4 Hf and 1 N; Cl to 1 Hf (×2); N to 1 Hf", "bonds_to_the_slab_Å": {"Hf1–N(s)": [2.07], "Hf1–Hf(s)": [3.1, 3.12, 3.13, 3.17], "Cl2–Hf(s)": [2.67], "Cl3–Hf(s)": [2.63], "N4–Hf(s)": [2.31]}, "own_bonds_Å": {"Hf1–Cl2": 2.5, "Hf1–Cl3": 2.57, "Hf1–N4": 2.18, "N4–H5": 1.03, "N4–H6": 1.03}, "bader_charge_e": -0.55, "bader_charges_e": {"Hf1": 1.56, "Cl2": -0.73, "Cl3": -0.72, "N4": -1.34, "H5": 0.35, "H6": 0.34}, "work_function_eV": {"clean": 2.87, "with_it": 3.24}, "d_band_centre_of_the_bonded_atoms_when_clean_eV": 1.44, "moment_of_the_cell_μB": 0.64, "largest_move_of_a_slab_atom_Å": 0.15, "wavenumbers_cm-1": "55 74 82 93 144 158 164 171 226 274 324 473 506 628 657 1470 3333 3412", "poses_and_their_eV_above_it_on_the_structures_mesh": [["Hf to 4 Hf and 1 N; Cl to 1 Hf (×2); N to 1 Hf", 0.0], ["Hf to 4 Hf and 1 N; Cl to 1 Hf; N to 1 Hf", 0.23]], "structure_Å": "Hf1 0.00 0.00 2.07; Cl2 2.15 -1.14 2.62; Cl3 1.01 2.30 2.60; N4 -1.95 0.94 2.29; H5 -2.00 1.84 2.79; H6 -2.71 0.34 2.65; Hf(s) -2.08 1.09 0.00; Hf(s) 1.04 2.13 -0.03; Hf(s) 2.07 -0.98 -0.04; Hf(s) -1.04 -2.03 -0.03; N(s) 0.00 0.07 0.00"}, "run_times": ["a search for a fragment's poses with the learned potential PET-MAD (86 atoms): 323 s on 16 vCPUs (AMD EPYC).", "relaxations with a learned potential, and not DFT (86 atoms): 25 s on one shared H100.", "rev-vdW-DF2 relaxation of a slab, 5 runs (80 to 86 atoms): 41 to 549 s each on 16 vCPUs (AMD EPYC, Intel Xeon).", "rev-vdW-DF2 single point on a slab, with a search for lower electronic states, 3 runs (80 to 86 atoms): 50 to 728 s each on 16 vCPUs (AMD EPYC, Intel Xeon).", "r²SCAN+rVV10 single point on a slab, with a search for lower electronic states, 2 runs (80 to 86 atoms): 185 to 1,750 s each on 16 vCPUs (AMD EPYC, Intel Xeon).", "optB88-vdW single point on a slab, with a search for lower electronic states, 2 runs (80 to 86 atoms): 68 to 567 s each on 16 vCPUs (AMD EPYC).", "RPBE single point on a slab, with a search for lower electronic states, 2 runs (80 to 86 atoms): 60 to 559 s each on 16 vCPUs (AMD EPYC).", "rev-vdW-DF2 force constants of an adsorbate by finite differences in the DFT code (86 atoms): 1,184 s on 16 vCPUs (AMD EPYC)."]}